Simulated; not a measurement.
{"formula": "Li2SrHfF8", "space_group": "I-4", "property": "orbital make-up of the electronic states", "method": {"name": "r²SCAN, with Löwdin's projections of the states", "program": "our DFT code", "known_error": "In our tests on 61 crystals, our DFT code and VASP agreed within 0.05 eV on a centre and 1 point on a share nine times in ten, but another choice of orbitals often changes a share by 10 to 60% of itself, and typically moves a centre by 0.1 eV, or by 0.3 for an early metal's d and 0.7 for a metal's p."}, "notes": ["Our DFT code projects the states on free atoms' orbitals, made orthogonal by Löwdin's method, and our own script averages over energy, so counts and shares are approximate.", "A shell's centre is the mean energy of the middle 80% of its filled states, over all its element's atoms, and its marks are the means around their 10% and 90% points. Its count includes its share of the bonds, so a formally empty shell has one too.", "What a shell has below the lowest energy that is counted, as in the 2s bands of N, O and F, is left out, so its count can be short.", "Energies are from the valence-band top, and states are counted down to −12 eV. A shell may have gaps between its marks, so its centre is a mean and needn't be a level. Weight in a distant band can pull a mark far out, and the centre too.", "The shares of the highest filled and the lowest empty state are means over any states that are degenerate with them. Those within 0.3 eV can differ, since a flatter band nearby can outweigh that state.", "The rest of the states lies in shells that aren't named, such as most elements' outer s, or in no orbital, as between the atoms. Most metals' empty p shells aren't projected on, so their neighbours' counts and shares take in part of that weight.", "The empty d shell of Sr is projected on for the shares, and not for the counts.", "The d shell of Sr is wide enough to take in part of the neighbours' states, so its weight in the filled states can be too high.", "These states are calculated without spin–orbit coupling, which would split Hf 5d.", "The remaining notes are on the crystal's structure and ground state.", "The gap of a halide in r²SCAN is typically 25 to 35% too narrow, by our tests."], "structure": {"cell": {"a": 5.157, "c": 10.922}, "sites": [["Li", "2a", 0, 0, 0], ["Li", "2c", 0, 0.5, 0.25], ["Sr", "2b", 0, 0, 0.5], ["Hf", "2d", 0, 0.5, 0.75], ["F", "8g", 0.1304, 0.2849, 0.9077], ["F", "8g", 0.1854, 0.7883, 0.3135]], "relaxed_in": "r²SCAN", "starting_structure": "a calculated one, made by putting other elements into a structure from the Materials Project or the Crystallography Open Database and relaxing it with the learned potential PET-OMat"}, "values": {"filled_shells": {"Hf 5d": {"electrons_per_atom": 1.4, "centre_eV": -2.73, "lower_mark_eV": -3.0, "upper_mark_eV": -2.0}, "F 2p": {"electrons_per_atom": 5.7, "centre_eV": -1.42, "lower_mark_eV": -2.9, "upper_mark_eV": -0.2}}, "shares_within_0.3_eV_of_the_valence_band_top_percent": {"F 2p": 99, "Sr 4d": 1, "the rest": 1}, "shares_within_0.3_eV_of_the_conduction_band_bottom_percent": {"Hf 5d": 83, "F 2p": 13, "Sr 4d": 1, "the rest": 4}, "shares_of_the_highest_filled_state_percent": {"F 2p": 99}, "shares_of_the_lowest_empty_state_percent": {"Hf 5d": 86, "F 2p": 12, "the rest": 2}}, "ground_state": {"method": "r²SCAN", "program": "our DFT code", "energy_above_hull_meV_per_atom": 5, "magnetic_order": "none"}, "run_times": {"this_property": ["Our DFT code, r²SCAN single point with density of states, 2 runs (12 atoms, 6×6×6 k-mesh, 12×12×12 k-mesh for the density of states): 29 to 32 s each on 16 vCPUs (Intel Xeon).", "Of these, the runs added for the analysis of the shells (methods run: r²SCAN) used 8.5 vCPU-minutes.", "Of these, the runs added for the analysis of the band edges (methods run: r²SCAN) used 7.7 vCPU-minutes.", "A calculation may also rest on runs that weren't added for it."]}}